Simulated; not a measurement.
{"formula": "AgGaS2", "space_group": "I-42d", "property": "relaxed structure and ground state", "method": {"name": "OFR2", "program": "VASP 6.6.1", "in_general": "The crystal is relaxed with density functional theory in VASP, a plane-wave PAW code, using OFR2, a meta-GGA functional that takes the density's Laplacian in place of the orbitals' kinetic energy, with spin. DFT starts from a learned potential's guess (PET-MAD or PET-OMat) where that lies near the starting structure, and from the starting structure too where the guess goes far. A few collinear magnetic orders are tried wherever a moment survives, and the relaxation keeps the starting symmetry unless such an order lowers it. All this is at 0 K, for perfectly ordered crystals, without zero-point energy, spin–orbit coupling, a Hubbard U or long-range dispersion forces. VASP gives the energies, forces and stresses, and our own optimiser moves the atoms and the cell, with the stress corrected for the finite cutoff. In our tests 14 of 17 magnets with up to four atoms gave a result, for 4 to 38 core-hours each, and most larger ones hadn't after three hours on 16 CPUs. Its stress missed its energy's slope by enough to move the volumes of elemental H, Mn and Fe by 4 to 5%, and its forces on Zr were noisy by up to 0.08 eV/Å. Two elements that it doesn't take here converged in it to energies that seem too low by over 0.1 eV per atom, and a compound could do the same.", "caveats": ["In our tests this functional took one or more elements, which it isn't run on, to energies that seem too low by over 0.1 eV per atom. A compound could do the same."]}, "values": {"volume_Å3_per_atom": 21.17, "density_g_per_cm3": 4.74, "formation_energy_eV_per_atom": -0.549, "band_gap_eV": 1.14, "least_direct_gap_eV": 1.14, "magnetic_order": "none"}, "structure": {"cell": {"a": 5.702, "c": 10.417}, "sites": [["Ag", "4a", 0, 0, 0], ["Ga", "4b", 0, 0, 0.5], ["S", "8d", 0.2853, 0.25, 0.125]], "relaxed_in": "OFR2", "starting_structure": "a measured one from the Crystallography Open Database", "before_relaxation": {"space_group": "I-42d", "cell": {"a": 5.743, "c": 10.26}, "sites": [["Ag", "4a", 0, 0, 0], ["Ga", "4b", 0, 0, 0.5], ["S", "8d", 0.28, 0.25, 0.125]]}}, "measured": ["Measured at an unlisted temperature: a = 5.743 Å and c = 10.260 Å (Hahn et al., Zeitschrift für anorganische und allgemeine Chemie, 1953; COD 1509348). The relaxed volume is 0.1% larger. In the measured cell, the relaxed fractional coordinates put every atom within 0.03 Å of its measured place."], "notes_on_the_results": {"notes": ["Relaxed AgGaS₂: space group I-42d, 8 atoms in the primitive cell, 21.17 Å³ per atom, 4.74 g/cm³", "Neighbours: Ag has 4 S at 2.52 Å [AgS₄ tetrahedron, angles 105 to 118°]. Ga has 4 S at 2.29 Å [GaS₄ tetrahedron]. S has 2 Ga at 2.29 Å (115° apart) and 2 Ag at 2.52 Å. The shortest Ag–Ag distance is 3.86 Å, Ag–Ga 3.86 Å and Ga–Ga 3.86 Å.", "Formation energy: −0.549 eV per atom, from fcc Ag (space group Fm-3m), α-Ga (space group Cmce) and orthorhombic S₈ (space group Fddd).", "Magnetism: no moments survive from a start with parallel spins.", "Band gap (OFR2): 1.14 eV, direct, at Γ."]}, "run_times": {"this_calculation": ["VASP, OFR2 single point, 2 runs (8 atoms): 80 s (32 k-points, spin-polarised, light settings) and 1.9 min (147 k-points) on 4 vCPUs (Intel Xeon).", "The learned potential PET-OMat, finite-difference Hessian to precondition DFT's relaxation (8 atoms): 7 s on 4 vCPUs (Intel Xeon).", "VASP, OFR2 relaxation (8 atoms, 32 k-points, 4 steps): 2.8 min on 16 vCPUs (AMD EPYC).", "VASP, OFR2 single point with band energies (8 atoms, 75 k-points, bands at 41 k-points): 1.8 min on 16 vCPUs (Intel Xeon).", "Together these used 85 vCPU-minutes."]}}